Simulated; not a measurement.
{"formula": "UAu2In", "space_group": "Fm-3m", "property": "phonon-limited electrical resistivity", "method": {"name": "Harmonic phonons and their coupling to each spin's electrons by linear response in PBEsol, without spin–orbit coupling, and then the Boltzmann equation with the spins held in the ground state's order, whose result our own script scales to the converged plasma energies", "program": "dft", "known_error": "It leaves out magnons and disorder of the spins, and in our tests it gave 0.24 to 0.79 times the measured resistivities of seven magnets that are ordered at 300 K, and Fe's current a polarisation of 21%, against 77% measured in a film (arXiv:2412.20531), but no crystal in those tests has f electrons among its bands. Those tests had a wider smearing, of Methfessel and Paxton's kind, than this run, whose Gaussian of 0.05 eV we haven't tested against measurements."}, "notes": ["The mesh of phonons stands for a supercell 12 Å wide.", "Magnons and disorder of the spins are left out. They add to the resistivity and mix the two spins' currents, the more so the nearer the ordering temperature is, which isn't calculated here. PBEsol treats the f electrons of U as ordinary band electrons, which is wrong where they are nearly localised. Spin–orbit coupling, which mixes the spins, is left out too, and may matter with U and Au.", "A magnet's phonons are interpolated plainly, with no correction from the mesh for the Fermi surface, which can put λ a fifth or more off.", "These numbers are for spins that are held in order, which can itself make directions differ. If the real crystal orders only below 300 K, or not at all, then at 300 K its current isn't polarised, and any disordered moments may scatter more than the phonons do.", "It's in PBEsol since we don't run r²SCAN's linear response on magnets.", "The remaining notes are on the crystal's structure and ground state.", "A partly filled 5f shell has several states in r²SCAN, and a calculation can end in one that is up to 0.1 eV per atom above the lowest, with another gap and another ranking of the magnetic orders. In our tests, r²SCAN's volumes for metals with moments on uranium ran from 4% too small to 7% too large.", "DFT can miss strong correlation in the 5f bands of uranium, so the real states at the Fermi level may be quite different.", "r²SCAN can give a metal moments that are too large, or that the real one lacks, and can choose the wrong order."], "caution": "Some of these results are doubtful; see the notes after them.", "values": {"resistivity_300K_microohm_cm": 75, "resistivity_by_axis_300K_microohm_cm": {"a": 64, "c": 110}, "current_weighted_mean_free_path_300K_nm": 2.7, "size_of_the_currents_spin_polarisation_percent": 0, "carriers_by_spin": {"each": {"plasma_energy_eV": 1.5, "states_at_fermi_level_per_eV_per_atom": 0.94, "electron_phonon_coupling_lambda": 0.27, "transport_electron_phonon_coupling": 0.34}}}, "structure": {"cell": {"a": 7.054}, "sites": [["U", "4a", 0, 0, 0], ["Au", "8c", 0.25, 0.25, 0.25], ["In", "4b", 0.5, 0.5, 0.5]], "relaxed_in": "r²SCAN", "starting_structure": "a measured one from the Crystallography Open Database"}, "ground_state": {"method": "r²SCAN", "program": "dft", "energy_above_hull_meV_per_atom": 0, "magnetic_order": "antiferromagnetic"}, "notes_on_the_results": {"notes": ["The values aren't for the structure given, but for the one to which it relaxes again in PBEsol, where its volume is 5.4% smaller. The moments within its atoms' spheres are 18% below the ground state's.", "The resistivity that is given without an axis is the inverse of the conductivity's mean over directions, any mean free path is a mean too, and each plasma energy a root mean square. The mean free path is so short that a real crystal's resistivity would begin to saturate.", "The two spins conduct alike along every direction, so the current isn't polarised.", "Any mean free path isn't scaled to the converged plasma energies, and its convergence wasn't checked. With an eighth of the points on the mesh for the Fermi surface, the resistivity differs by up to 21%. For a spin that carries much of the current, the density of states on the mesh for the Fermi surface is 5% below the converged one, so λ is probably about as much too low. The phonons' own mesh wasn't refined. At q = (0, 0, 0.5), q = (0.5, 0.5, 0.5) and q = (1, 0, 0.5) in the reciprocal axes of the cell that is given, where a distortion would double the magnetic cell, the phonons are merely interpolated, so an instability there could be missed.", "The remaining notes are on the crystal's structure and ground state.", "The ground state's moments on uranium are the spins alone, without the orbital moments that spin–orbit coupling brings. The real moments on uranium, and their order, may be quite different, and in many such metals they vanish.", "In its magnetic order, a distortion strains the crystal by up to 1.8%, which is averaged out in the structure that is given."]}, "run_times": {"this_property": ["PBEsol single point, 2 runs (8 atoms, spin-polarised): 9 s (64 k-points) and 23 s (490 k-points) on 4 vCPUs (Intel Xeon).", "PBEsol relaxation (8 atoms, 216 k-points, spin-polarised, 6 steps): 86 s on 4 vCPUs (Intel Xeon).", "PBEsol DFPT electron–phonon coupling with its ground state and Boltzmann resistivity (8 atoms, 1,000 k-points, 8-point q-mesh, 4,096-point fine k- and q-mesh, spin-polarised): 65 min on 60 vCPUs (Intel Xeon).", "Together these used 65 vCPU-hours."]}}